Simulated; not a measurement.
{"formula": "Sr3MoN4", "space_group": "Pmn2_1", "property": "elastic stiffness", "method": {"name": "r²SCAN, from the stresses under strains of about 1% with the atoms relaxed, at 0 K", "program": "dft", "known_error": "In our tests of r²SCAN on semiconductors and insulators without moments, the bulk modulus was typically 6% from the measured one (167 crystals), and the shear modulus 4%, mostly too high (57)."}, "notes": ["The constants are the independent ones, in Voigt's notation, with x along a and y in the plane of a and b.", "The first three moduli are a polycrystal's, as Hill's means of Reuss's and Voigt's bounds, and they give the sound speeds and the Debye temperature. The hydrostatic bulk modulus is a single crystal's, in the limit of zero pressure. The minimum conductivity is Cahill's estimate of what vibrations alone would carry in the same solid fully disordered, at high temperature, and isn't the crystal's.", "An elastically stable crystal can still have unstable vibrations.", "The remaining notes are on the crystal's structure and ground state.", "The gap in r²SCAN is typically 20 to 30% too narrow, by our tests."], "caution": "Some of these results are doubtful; see the notes after them.", "values": {"bulk_modulus_GPa": 76.4, "shear_modulus_GPa": 15.0, "young_modulus_GPa": 42.3, "poisson_ratio": 0.41, "elastically_stable": true, "elastic_constants_GPa": {"C11": 110, "C12": 83.0, "C13": 62.6, "C22": 116, "C23": 61.4, "C33": 77.9, "C44": 39.3, "C55": 41.7, "C66": 1.9}, "density_g_per_cm3": 4.47, "hydrostatic_bulk_modulus_GPa": 73.1, "bulk_modulus_bounds_GPa": [73.1, 79.8], "shear_modulus_bounds_GPa": [6.9, 23.1], "universal_anisotropy_index": 12, "bulk_over_shear_modulus": 5.09, "young_moduli_along_x_y_z_GPa": [43.4, 49.1, 38.6], "linear_compressibilities_along_x_y_z_per_TPa": [2.11, 2.08, 9.51], "longitudinal_sound_speed_km_per_s": 4.65, "transverse_sound_speed_km_per_s": 1.83, "mean_sound_speed_km_per_s": 2.08, "debye_temperature_K": 231, "minimum_lattice_thermal_conductivity_W_per_m_K": 0.64}, "structure": {"cell": {"a": 7.936, "b": 6.904, "c": 5.628}, "sites": [["Sr", "2a", 0, 0.1429, 0], ["Sr", "4b", 0.243, 0.3257, 0.4991], ["Mo", "2a", 0, 0.8208, 0.4624], ["N", "2a", 0, 0.0871, 0.5393], ["N", "2a", 0, 0.8157, 0.1368], ["N", "4b", 0.2021, 0.6922, 0.5465]], "relaxed_in": "r²SCAN", "starting_structure": "a calculated one from the Alexandria database"}, "ground_state": {"method": "r²SCAN", "program": "dft", "energy_above_hull_meV_per_atom": 59, "magnetic_order": "none"}, "notes_on_the_results": {"notes": ["The crystal is so anisotropic that its polycrystal's shear modulus, and what follows from that, is only a rough guide. The stiffness against the strain ε₆ is so near zero that a small error could make the crystal unstable.", "The remaining notes are on the crystal's structure and ground state.", "The crystal lies 59 meV per atom above another structure of this formula, a measured one (COD 8101306) in space group C2/c."]}, "run_times": {"this_property": ["r²SCAN relaxation in a fixed cell for the elastic constants, 7 runs (16 atoms, 72 k-points): from 9 s (2 steps) to 24 s (5 steps) on 16 vCPUs, summing to 2.2 min."]}}